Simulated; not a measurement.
{"formula": "TcO2F3", "space_group": "P-1", "property": "relaxed structure and formation energy", "method": {"name": "r²SCAN+rVV10", "program": "dft", "known_error": "On crystals of molecules or chains in our tests, it missed measured formation enthalpies by 0.07 eV per atom and volumes by 3% on average; but in 131 F-rich crystals, r²SCAN+rVV10, mostly without a U, made every volume smaller than the measured one, by 6% on average. Its competing phases and elements may have used any of our builds. Put on one zero, their energies agreed within 0.13 meV per atom in nine of ten, but about one magnetic run in fifty ended in another state."}, "notes": ["A learned potential took the relaxation's first steps, and DFT finished it. No distortion of lower symmetry was looked for, except any that an order of spins or orbitals brings, so the crystal may be unstable against one.", "The hull is built from a list of measured and predicted phases of these elements, in the same method. Most of those were relaxed by a learned potential and then loosely by DFT, which in a few left the potential's cell as it was.", "In our tests the cohesive energies of 22 transition metals missed by 0.4 eV per atom on average, and a compound carries its elements' errors in proportion.", "The density takes Tc's mass number as 98.", "A label such as Tc1 counts that element's sites, in the structure's order.", "The formation energy is relative to hcp Tc, O₂ molecules and F₂ molecules.", "A real form can lie above another if it is made at high pressure or temperature. DFT can also misrank two forms, as r²SCAN puts rutile above anatase, and hcp Co above bcc.", "Technetium has no stable isotope, so this crystal is radioactive.", "The gap of a halide in r²SCAN+rVV10 is typically 25 to 35% too narrow, by our tests."], "structure": {"cell": {"a": 7.596, "b": 7.683, "c": 11.507, "alpha": 89.06, "beta": 89.35, "gamma": 84.31}, "sites": [["Tc", "2i", 0.2212, 0.0583, 0.903], ["Tc", "2i", 0.2401, 0.0867, 0.3726], ["Tc", "2i", 0.2458, 0.4593, 0.1222], ["Tc", "2i", 0.2682, 0.468, 0.5903], ["O", "2i", 0.0718, 0.4118, 0.6301], ["O", "2i", 0.1939, 0.0274, 0.5077], ["O", "2i", 0.2103, 0.6184, 0.0244], ["O", "2i", 0.2327, 0.8679, 0.8375], ["O", "2i", 0.2616, 0.9006, 0.3016], ["O", "2i", 0.3202, 0.5586, 0.2353], ["O", "2i", 0.3365, 0.5654, 0.7064], ["O", "2i", 0.3869, 0.1551, 0.8447], ["F", "1a", 0, 0, 0], ["F", "1h", 0.5, 0.5, 0.5], ["F", "2i", 0.0114, 0.1624, 0.3309], ["F", "2i", 0.0169, 0.4451, 0.1702], ["F", "2i", 0.0416, 0.1726, 0.8157], ["F", "2i", 0.1592, 0.2819, 0.004], ["F", "2i", 0.2, 0.6619, 0.501], ["F", "2i", 0.2275, 0.3476, 0.4294], ["F", "2i", 0.2818, 0.2232, 0.2193], ["F", "2i", 0.3264, 0.9816, 0.0398], ["F", "2i", 0.3946, 0.2533, 0.6152], ["F", "2i", 0.459, 0.3587, 0.0648], ["F", "2i", 0.4769, 0.1127, 0.3876]], "relaxed_in": "r²SCAN+rVV10", "before_relaxation": {"source": "a calculated one from the Materials Project", "space_group": "P-1", "cell": {"a": 7.765, "b": 7.774, "c": 11.578, "alpha": 89.33, "beta": 88.91, "gamma": 83.99}, "sites": [["Tc", "2i", 0.2188, 0.051, 0.9024], ["Tc", "2i", 0.2449, 0.0847, 0.3711], ["Tc", "2i", 0.2474, 0.4531, 0.1205], ["Tc", "2i", 0.2692, 0.4697, 0.5876], ["O", "2i", 0.0766, 0.4177, 0.6272], ["O", "2i", 0.205, 0.0245, 0.5051], ["O", "2i", 0.2107, 0.6078, 0.0231], ["O", "2i", 0.2219, 0.8642, 0.837], ["O", "2i", 0.2614, 0.9022, 0.2993], ["O", "2i", 0.32, 0.554, 0.2309], ["O", "2i", 0.333, 0.5696, 0.7015], ["O", "2i", 0.3846, 0.1374, 0.8431], ["F", "1a", 0, 0, 0], ["F", "1h", 0.5, 0.5, 0.5], ["F", "2i", 0.0194, 0.1627, 0.3354], ["F", "2i", 0.0233, 0.4408, 0.1701], ["F", "2i", 0.0467, 0.172, 0.8168], ["F", "2i", 0.1656, 0.2742, 0.004], ["F", "2i", 0.203, 0.6581, 0.496], ["F", "2i", 0.2356, 0.3433, 0.4293], ["F", "2i", 0.2825, 0.2211, 0.2184], ["F", "2i", 0.3221, 0.9717, 0.0371], ["F", "2i", 0.3927, 0.2576, 0.6161], ["F", "2i", 0.4579, 0.3542, 0.063], ["F", "2i", 0.4776, 0.1075, 0.382]]}}, "values": {"formation_energy_eV_per_atom": -1.915, "energy_above_hull_meV_per_atom": 12, "cohesive_energy_eV_per_atom": 4.42, "band_gap_eV": 3.13, "gap_is_direct": false, "least_direct_gap_eV": 3.15, "density_g_per_cm3": 3.72, "volume_Å3_per_atom": 13.92, "magnetic_order": "none", "dimensions_of_bonding": 1, "is_polar": false, "nearest_neighbours_Å": {"Tc–O": 1.65, "Tc–F": 1.83}, "neighbours": {"Tc1, Tc2, Tc3 and Tc4": "2 O at 1.65 to 1.66 Å (103 to 104° apart) and 4 F (2 at 1.83 to 1.85 and 2 at 2.07 to 2.12 Å) [TcO₂F₄ octahedron, uneven bonds, angles 76 to 104°]", "O1, O2, O3, O4, O5, O6, O7 and O8": "1 Tc at 1.65 to 1.66 Å", "F1 and F2": "2 Tc at 2.07 to 2.09 Å (180° apart)", "F3, F4, F5, F7, F10, F11, F12 and F13": "1 Tc at 1.83 to 1.85 Å", "F6, F8 and F9": "2 Tc at 2.07 to 2.12 Å (135 to 149° apart)"}, "shortest_distances_of_other_pairs_Å": {"Tc–Tc": 3.91}, "lowest_mixture_of_other_formulas": [{"formula": "TcOF4", "space_group": "C2/c", "share_of_atoms": 0.5, "formation_energy_eV_per_atom": -2.158, "structure_is_by_analogy": true}, {"formula": "Tc2O5F4", "space_group": "P2_1/c", "share_of_atoms": 0.458, "formation_energy_eV_per_atom": -1.777, "structure_is_from": "the Materials Project"}, {"formula": "O2", "space_group": "C2/m", "share_of_atoms": 0.042, "formation_energy_eV_per_atom": -0.068, "structure_is_from": "the Materials Project"}], "energy_above_that_mixture_meV_per_atom": -18}, "notes_on_the_results": {"notes": ["Through its 2 O and 4 F, each Tc shares corners with 2 Tc (Tc–F–Tc 135 to 180°).", "The strongest bonds, judged by their lengths, form chains, and the shortest contact between those is O–F at 2.62 Å.", "The crystal lies 12 meV per atom above another structure of this formula, one built by analogy with a form of ReO₂F₃, in space group P2_1/c. That structure has a formation energy of −1.927 eV per atom and 12.8 Å³ per atom, and is listed with 24 atoms in its primitive cell. On its own mesh of k-points, that structure's gap is 3.3 eV in r²SCAN+rVV10.", "The relaxed crystal is itself among the listed phases, one from the Materials Project, and the Materials Project or the COD lists a sample in its space group.", "No moments survive from a start with parallel spins.", "The band gap is indirect, from the zone-boundary point k = (0.5, 0, 0.5) to Γ. The least direct gap lies at a point near k = (0.05, 0.21, 0.22). Here k is in the reciprocal axes of the conventional cell."]}, "run_times": {"relaxation_and_ground_state": ["The learned potential PET-MAD, first guess at the structure, which DFT may not use (48 atoms): 19 s on 4 vCPUs (AMD EPYC).", "r²SCAN+rVV10 single point (48 atoms, 18 k-points, spin-polarised): 23 s on 16 vCPUs (AMD EPYC).", "r²SCAN+rVV10 relaxation, 2 runs (48 atoms): 26 s (60 k-points, 2 steps) and 31 s (18 k-points, 9 steps) on 16 vCPUs (AMD EPYC).", "r²SCAN+rVV10 single point with band energies, 2 runs (48 atoms, 18 k-points): 32 s (bands at 59 k-points) and 43 s (bands at 86 k-points) on 16 vCPUs (AMD EPYC).", "Together these used 43 vCPU-minutes."]}}